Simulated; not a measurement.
{"series": "Capture at the levels of v_Hf–H_i in Hf₀.₅Zr₀.₅O₂ in hafnia's polar orthorhombic form, with Hf and Zr in alternate (001) planes", "what_changes": "the charge", "about": "These values are gathered from the members' own records, and the series may have further members that aren't given here. A pair of members is compared in the methods that have both. The methods disagree on it if two put it in opposite orders, each by more than any stated margin, and it's otherwise too close to tell if one is within that margin. Signs are counted likewise. A percentage is null where the mean size is within the margin. Agreement between methods doesn't show that they're right.", "quantities": [{"quantity": "the level above the valence band, in eV", "methods_and_checks": ["DFT, in supercells of 120 to 224 sites, with the screened hybrid HSE06, r²SCAN with 1/ε∞ of exact exchange (DD-r²SCAN), the middle-range hybrid HISS and plain r²SCAN. Each has its own band edges and its own curves, along the line between the two charges' minima. A small v is a vacancy. HSE06's levels passed their lab check, missing 55 measured ones, mostly in Si, Ge and GaN, by 0.13 eV on average (10% of the gap), while HISS's and r²SCAN's failed it. HSE06's differences within a host missed by 0.14 eV, nearly their own mean size, its only three in oxides were about 0.4 eV too shallow, and no gate oxide or silicon nitride was checked."], "members": [{"member": "(+2/+1)", "note": "Its own record has further notes.", "HSE06": 0.68, "DD-r²SCAN": 0.96, "r²SCAN": 0.01}, {"member": "(+1/0)", "note": "Its own record has further notes.", "HSE06": 1.4, "DD-r²SCAN": 1.59, "HISS": 1.93, "r²SCAN": 0.51}, {"member": "(0/-1)", "HSE06": 1.65, "DD-r²SCAN": 1.98, "HISS": 2.15, "r²SCAN": 0.87}, {"member": "(-2/-3)", "note": "-2 is never the stable charge. Its own record has further notes.", "HSE06": 1.35, "DD-r²SCAN": 1.74, "HISS": 1.89, "r²SCAN": 0.65}]}, {"quantity": "the mean of the two charges' relaxation energies, in eV", "methods_and_checks": ["DFT, in supercells of 120 to 224 sites, with the screened hybrid HSE06, r²SCAN with 1/ε∞ of exact exchange (DD-r²SCAN), the middle-range hybrid HISS and plain r²SCAN. Each has its own band edges and its own curves, along the line between the two charges' minima. A small v is a vacancy. These missed their lab check: 20 in HSE06, mostly in GaN, were too large by 0.17 eV on average (53% of their mean), as an offset and not a factor, though changes within a host were good to 28%."], "members": [{"member": "(+2/+1)", "note": "Its own record has further notes. HSE06's, DD-r²SCAN's and r²SCAN's rest on an extended curve.", "HSE06": 1.23, "DD-r²SCAN": 1.27, "HISS": 1.4, "r²SCAN": 0.9}, {"member": "(+1/0)", "note": "Its own record has further notes.", "HSE06": 3.18, "DD-r²SCAN": 3.33, "HISS": 3.72, "r²SCAN": 2.51}, {"member": "(0/-1)", "note": "r²SCAN's rests on an extended curve.", "HSE06": 1.51, "DD-r²SCAN": 1.55, "HISS": 1.65, "r²SCAN": 1.23}, {"member": "(-2/-3)", "note": "-2 is never the stable charge. Its own record has further notes. r²SCAN's rests on an extended curve.", "HSE06": 1.36, "DD-r²SCAN": 1.41, "HISS": 1.56, "r²SCAN": 1.03}], "agreement": {"margin": 0.03, "all methods": {"on_each_member's_sign": {"agree": 4, "disagree": 0}, "on_each_pair's_order": {"agree": 6, "disagree": 0}}, "DD-r²SCAN against HSE06": {"on_each_member's_sign": {"agree": 4, "disagree": 0}, "on_each_pair's_order": {"agree": 6, "disagree": 0}, "mean_difference": 0.07, "mean_absolute_difference_as_percent_of_the_mean_size": 3.8, "mean_absolute_difference_in_changes_between_members_as_percent_of_their_mean_size": 5.7}, "HISS against HSE06": {"on_each_member's_sign": {"agree": 4, "disagree": 0}, "on_each_pair's_order": {"agree": 6, "disagree": 0}, "mean_difference": 0.262, "mean_absolute_difference_as_percent_of_the_mean_size": 14.4, "mean_absolute_difference_in_changes_between_members_as_percent_of_their_mean_size": 20.5}, "r²SCAN against HSE06": {"on_each_member's_sign": {"agree": 4, "disagree": 0}, "on_each_pair's_order": {"agree": 6, "disagree": 0}, "mean_difference": -0.403, "mean_absolute_difference_as_percent_of_the_mean_size": 22.1, "mean_absolute_difference_in_changes_between_members_as_percent_of_their_mean_size": 19.5}}}, {"quantity": "the classical barrier to capturing an electron, in eV, where the level is in the gap and the curves give one under 2.5", "methods_and_checks": ["DFT, in supercells of 120 to 224 sites, with the screened hybrid HSE06, r²SCAN with 1/ε∞ of exact exchange (DD-r²SCAN), the middle-range hybrid HISS and plain r²SCAN. Each has its own band edges and its own curves, along the line between the two charges' minima. A small v is a vacancy. These missed their lab check: half of 16 in HSE06 were 0.12 to 2.3 eV where the measured activation energy is under 0.09, so a high one doesn't show that the real capture is slow."], "members": [{"member": "(+2/+1)", "note": "Its own record has further notes. HSE06's is over 2.5."}, {"member": "(+1/0)", "note": "Its own record has further notes. HSE06's, DD-r²SCAN's, HISS's and r²SCAN's rest on an extended curve.", "HSE06": 0.0, "DD-r²SCAN": 0.01, "HISS": 0.01, "r²SCAN": 0.0}, {"member": "(0/-1)"}, {"member": "(-2/-3)", "note": "-2 is never the stable charge. Its own record has further notes."}]}, {"quantity": "the classical barrier to capturing a hole, in eV, where the level is in the gap and the curves give one under 2.5", "methods_and_checks": ["DFT, in supercells of 120 to 224 sites, with the screened hybrid HSE06, r²SCAN with 1/ε∞ of exact exchange (DD-r²SCAN), the middle-range hybrid HISS and plain r²SCAN. Each has its own band edges and its own curves, along the line between the two charges' minima. A small v is a vacancy. These missed their lab check: half of 16 in HSE06 were 0.12 to 2.3 eV where the measured activation energy is under 0.09, so a high one doesn't show that the real capture is slow."], "members": [{"member": "(+2/+1)", "note": "Its own record has further notes. HSE06's, DD-r²SCAN's and r²SCAN's rest on an extended curve.", "HSE06": 0.05, "DD-r²SCAN": 0.01, "HISS": 0.01}, {"member": "(+1/0)", "note": "Its own record has further notes."}, {"member": "(0/-1)", "note": "HSE06's, DD-r²SCAN's, HISS's and r²SCAN's rest on an extended curve.", "HSE06": 0.01, "DD-r²SCAN": 0.05, "HISS": 0.05, "r²SCAN": 0.01}, {"member": "(-2/-3)", "note": "-2 is never the stable charge. Its own record has further notes. HSE06's, DD-r²SCAN's, HISS's and r²SCAN's rest on an extended curve.", "HSE06": 0.0, "DD-r²SCAN": 0.03, "HISS": 0.04, "r²SCAN": 0.0}]}]}